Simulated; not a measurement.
{"formula": "Na4Bi3InTe8", "space_group": "R-3m", "property": "relaxed structure and formation energy", "method": {"name": "r²SCAN+rVV10", "program": "dft"}, "notes": ["A learned potential took the relaxation's first steps, and DFT finished it. No distortion of lower symmetry was looked for, except any that an order of spins or orbitals brings, so the crystal may be unstable against one.", "The values with spin–orbit coupling rest on a further run, with no atom moved. All the others leave it out. In our tests on four compounds of Pb, formation energies lay 0.12 eV per atom below measured enthalpies on average without the coupling, and 0.03 below with it.", "The hull is built from a list of measured and predicted phases of these elements, in the same method. Most of those were relaxed by a learned potential and then loosely by DFT, which in a few left the potential's cell as it was.", "Without spin–orbit coupling, which lowers free atoms of Tl, Pb, Bi and Po, the cohesive energy is too high.", "A label such as Na1 counts that element's sites, in the structure's order.", "The formation energy is relative to bcc Na, rhombohedral Bi, fcc In and trigonal Te.", "Our list of phases has no other structure of this formula, so none was compared.", "Its two gaps alone don't show whether spin–orbit coupling has inverted the bands.", "Without spin–orbit coupling, the gap in r²SCAN+rVV10 of a compound of Pb, Bi or Po can be far wider than the real one, as it is in PbTe and Bi₂Te₃."], "caution": "Some of these results are doubtful; see the notes after them.", "values": {"formation_energy_eV_per_atom": -0.653, "energy_above_hull_meV_per_atom": 12, "cohesive_energy_eV_per_atom": 2.83, "band_gap_eV": 0.55, "density_g_per_cm3": 6.08, "volume_Å3_per_atom": 31.64, "magnetic_order": "none", "formation_energy_with_spin_orbit_eV_per_atom": -0.603, "band_gap_with_spin_orbit_eV": 0.5, "dimensions_of_bonding": 3, "is_polar": false, "nearest_neighbours_Å": {"In–Te": 3.03, "Bi–Te": 3.13, "Na–Te": 3.2}, "neighbours": {"Na1": "6 Te at 3.30 Å [NaTe₆ octahedron]", "Na2": "6 Te at 3.20 Å [NaTe₆ octahedron, angles 83 to 97°]", "Bi": "6 Te at 3.13 Å [BiTe₆ octahedron, angles 87 to 93°]", "In": "6 Te at 3.03 Å [InTe₆ octahedron]", "Te1": "3 Bi at 3.13 Å and 3 Na at 3.20 Å", "Te2": "1 In at 3.03 Å, 2 Bi at 3.13 Å and 3 Na (2 at 3.20 and 1 at 3.30 Å)"}, "lowest_mixture_of_other_formulas": [{"formula": "NaBiTe2", "space_group": "R-3m", "share_of_atoms": 0.75, "formation_energy_eV_per_atom": -0.643, "structure_is_from": "the Materials Project"}, {"formula": "NaInTe2", "space_group": "I4/mcm", "share_of_atoms": 0.25, "formation_energy_eV_per_atom": -0.729, "structure_is_from": "the Materials Project"}], "energy_above_that_mixture_meV_per_atom": 12}, "structure": {"cell": {"a": 8.815, "c": 22.571}, "sites": [["Na", "3a", 0, 0, 0], ["Na", "9e", 0.5, 0, 0], ["Bi", "9d", 0.5, 0, 0.5], ["In", "3b", 0, 0, 0.5], ["Te", "6c", 0, 0, 0.2474], ["Te", "18h", 0.1611, 0.8389, 0.5782]], "relaxed_in": "r²SCAN+rVV10", "before_relaxation": {"source": "a calculated one from the Alexandria database", "space_group": "R-3m", "cell": {"a": 8.918, "c": 22.994}, "sites": [["Na", "3a", 0, 0, 0], ["Na", "9e", 0.5, 0, 0], ["Bi", "9d", 0.5, 0, 0.5], ["In", "3b", 0, 0, 0.5], ["Te", "6c", 0, 0, 0.2461], ["Te", "18h", 0.1614, 0.8386, 0.5772]]}}, "notes_on_the_results": {"notes": ["Through its 6 Te, Na1 shares edges with 6 Na and 6 Bi, and corners with 6 In. Through its 6 Te, Na2 shares edges with 6 Na, 4 Bi and 2 In, and corners with 6 Bi. Through its 6 Te, Bi shares edges with 6 Na, 4 Bi and 2 In, and corners with 6 Na. Through its 6 Te, In shares edges with 6 Na and 6 Bi, and corners with 6 Na.", "No moments survive from a start with parallel spins.", "Whether the band gap is direct is left open, since the calculated cell is nearly 4 copies of a smaller one, whose bands it folds together."], "on_the_method": {"known_error": "On compounds with a large volume per atom in our tests, it missed measured formation enthalpies by 0.06 eV per atom and volumes by 1.7% on average. Its competing phases and elements may have used any of our builds. Put on one zero, their energies agreed within 0.13 meV per atom in nine of ten, but about one magnetic run in fifty ended in another state."}}, "run_times": {"relaxation_and_ground_state": ["The learned potential PET-MAD, first guess at the structure, which DFT may not use (16 atoms): 18 s on 4 vCPUs (AMD EPYC).", "r²SCAN+rVV10 single point, 2 runs (16 atoms): 22 s (3×3×3 k-mesh) and 30 s (25 k-points, spin-polarised) on 4 vCPUs (Intel Xeon).", "r²SCAN+rVV10 single point (16 atoms, 108 k-points): 7 s on 16 vCPUs (Intel Xeon).", "r²SCAN+rVV10 relaxation (16 atoms, 50 k-points, 6 steps): 10 s on 16 vCPUs (AMD EPYC).", "r²SCAN+rVV10 single point with band energies, 2 runs (16 atoms, 4×4×4 k-mesh): 9 s (bands at 11 k-points) and 31 s (bands at 33 k-points) on 16 vCPUs (Intel Xeon).", "r²SCAN+rVV10+SOC single point with band energies, 2 runs (16 atoms, 3×3×3 k-mesh): 17 s (with a search for the band edges over many further k-points) and 28 s (bands at 9 k-points) on 16 vCPUs (Intel Xeon).", "Together these used 32 vCPU-minutes."]}}